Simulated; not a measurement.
{"formula": "Pt9AuSn2", "space_group": "P4/mmm", "property": "relaxed structure and formation energy", "method": {"name": "r²SCAN", "program": "our DFT code", "known_error": "On alloys and other crystals with few anions or none in our tests, it missed measured formation enthalpies by 0.05 eV per atom and volumes by 1.5% on average. Its competing phases and elements may have used any of our builds. Put on one zero, their energies agreed within 0.13 meV per atom in nine of ten, but about one magnetic run in fifty ended in another state."}, "notes": ["A learned potential took the relaxation's first steps, and DFT finished it. No distortion of lower symmetry was looked for, except any that an order of spins or orbitals brings, so the crystal may be unstable against one.", "The values with spin–orbit coupling rest on a further run, with no atom moved. All the others leave it out. In our tests on six compounds, our DFT code and VASP differed by 0.01 eV per atom on average in the coupling's effect on the formation energy.", "The hull is built from a list of measured and predicted phases of these elements, in the same method. Most of those were relaxed by a learned potential and then loosely by DFT, which in a few left the potential's cell as it was.", "In our tests the cohesive energies of 22 transition metals missed by 0.4 eV per atom on average, and a compound carries its elements' errors in proportion.", "The states at the Fermi level are averaged over about 0.1 eV.", "A label such as Pt1 counts that element's sites, in the structure's order.", "The formation energy is relative to fcc Pt, fcc Au and grey Sn.", "Our list of phases has no other structure of this formula, so none was compared.", "r²SCAN puts grey tin, the reference for Sn, about 0.1 eV per atom too far below white tin, the metal (against the real difference in Mehl et al., arXiv:2010.07168). So a metal's formation energy can be about 0.1 eV too high for each Sn atom, as our fit to measured intermetallics also finds, with a wide scatter. That changes its energy above the hull only where elemental Sn is a competing phase."], "structure": {"cell": {"a": 3.996, "c": 12.125}, "sites": [["Pt", "1a", 0, 0, 0], ["Pt", "2e", 0, 0.5, 0.5], ["Pt", "2g", 0, 0, 0.3358], ["Pt", "4i", 0, 0.5, 0.1677], ["Au", "1c", 0.5, 0.5, 0], ["Sn", "2h", 0.5, 0.5, 0.3278]], "relaxed_in": "r²SCAN", "before_relaxation": {"source": "a calculated one from the Alexandria database", "space_group": "P4/mmm", "cell": {"a": 4.042, "c": 12.153}, "sites": [["Pt", "1a", 0, 0, 0], ["Pt", "2e", 0, 0.5, 0.5], ["Pt", "2g", 0, 0, 0.3354], ["Pt", "4i", 0, 0.5, 0.167], ["Au", "1c", 0.5, 0.5, 0], ["Sn", "2h", 0.5, 0.5, 0.3277]]}}, "values": {"formation_energy_eV_per_atom": -0.229, "energy_above_hull_meV_per_atom": 33, "cohesive_energy_eV_per_atom": 5.32, "band_gap_eV": 0.0, "states_at_fermi_level_per_eV_per_atom": 0.81, "unenhanced_sommerfeld_coefficient_mJ_per_K2_per_mol_of_atoms": 1.91, "density_g_per_cm3": 18.79, "volume_Å3_per_atom": 16.13, "magnetic_order": "none", "formation_energy_with_spin_orbit_eV_per_atom": -0.202, "band_gap_with_spin_orbit_eV": 0.0, "states_at_fermi_level_with_spin_orbit_per_eV_per_atom": 0.7, "dimensions_of_bonding": 3, "is_polar": false, "nearest_neighbours_Å": {"Pt–Sn": 2.79, "Pt–Pt": 2.82, "Pt–Au": 2.83}, "neighbours": {"Pt1": "4 Au at 2.83 Å and 8 Pt at 2.85 Å [cuboctahedron]", "Pt2": "8 Pt (4 at 2.82 and 4 at 2.83 Å) and 4 Sn at 2.89 Å [cuboctahedron]", "Pt3": "8 Pt (4 at 2.82 and 4 at 2.85 Å) and 4 Sn at 2.83 Å [cuboctahedron]", "Pt4": "2 Sn at 2.79 Å, 8 Pt (4 at 2.83 and 4 at 2.85 Å) and 2 Au at 2.85 Å [cuboctahedron]", "Au": "12 Pt (4 at 2.83 and 8 at 2.85 Å) [cuboctahedron]", "Sn": "12 Pt (4 at 2.79, 4 at 2.83 and 4 at 2.89 Å) [cuboctahedron]"}, "shortest_distances_of_other_pairs_Å": {"Au–Sn": 3.97, "Au–Au": 4.0, "Sn–Sn": 4.0}, "lowest_mixture_of_other_formulas": [{"formula": "Pt3Sn", "space_group": "Pm-3m", "share_of_atoms": 0.667, "formation_energy_eV_per_atom": -0.393, "structure_is_from": "the Materials Project"}, {"formula": "Pt", "share_of_atoms": 0.25}, {"formula": "Au", "share_of_atoms": 0.083}], "energy_above_that_mixture_meV_per_atom": 33}, "notes_on_the_results": {"notes": ["No lower state came from starting with parallel or opposed spins."]}, "run_times": {"relaxation_and_ground_state": ["The learned potential PET-MAD, first guess at the structure, which DFT may not use (12 atoms): 12 s on 4 vCPUs (Intel Xeon).", "Our DFT code, r²SCAN single point, 10 runs (12 atoms): from 14 s (243 k-points, spin-polarised, light settings) to 77 s (486 k-points) on 4 vCPUs, summing to 6.5 min.", "Our DFT code, r²SCAN single point, 2 runs (spin-polarised, light settings): 8 s (12 atoms, 243 k-points) and 12 s (24 atoms, 98 k-points) on 16 vCPUs (AMD EPYC).", "Our DFT code, r²SCAN relaxation (12 atoms, 243 k-points, 5 steps): 12 s on 16 vCPUs (Intel Xeon).", "Our DFT code, r²SCAN single point with band energies (12 atoms, 256 k-points, bands at 126 k-points): 8 s on 16 vCPUs (AMD EPYC).", "Our DFT code, r²SCAN single point with density of states (12 atoms, 150 k-points, 1,200-point k-mesh for the density of states): 13 s on 16 vCPUs (Intel Xeon).", "Our DFT code, r²SCAN+SOC single point with density of states (12 atoms, 150 k-points, 1,200-point k-mesh for the density of states): 50 s on 16 vCPUs (Intel Xeon).", "Together these used 54 vCPU-minutes."]}}